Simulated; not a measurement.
{"formula": "BaTiGeO5", "space_group": "C2/c", "property": "dielectric response", "method": {"name": "r²SCAN perturbation theory, at 0 K", "program": "dft"}, "notes": ["The indices and the reflectance, at normal incidence, hold well below the gap and above the vibrations, and the polarisability is by Clausius and Mossotti's relation. A single permittivity is a mean over directions, and the single index and the reflectance follow from the mean electronic permittivity. The principal indices are listed lowest first, and the birefringence is their spread.", "Tensors have x along a and y in the plane of a and b, and a Born tensor is that of the atom at its site's listed position, with a row for each direction of the field. An element's sites are numbered in the structure's order.", "The listed frequencies are harmonic, at Γ and transverse, with each degenerate set given once, and a negative one is imaginary. Stability away from Γ wasn't calculated.", "The remaining notes are on the crystal's structure and ground state.", "In a wide-gap oxide of Ti, V, Nb, Ta, Mo or W, the gap in r²SCAN is typically 0 to 15% below the measured edge of absorption, by our tests."], "caution": "Some of these results are doubtful; see the notes after them.", "structure": {"cell": {"a": 6.971, "b": 9.321, "c": 7.29, "beta": 113.1}, "sites": [["Ba", "4e", 0, 0.3322, 0.25], ["Ti", "4a", 0, 0, 0], ["Ge", "4e", 0, 0.6919, 0.25], ["O", "4e", 0, 0.0511, 0.25], ["O", "8f", 0.0903, 0.1993, 0.6025], ["O", "8f", 0.1985, 0.4225, 0.9094]], "relaxed_in": "r²SCAN", "starting_structure": "a calculated one from the Alexandria database"}, "values": {"static_permittivity": null, "electronic_permittivity": 4.48, "ionic_permittivity": null, "refractive_index": 2.12, "principal_refractive_indices": [2.029, 2.069, 2.246], "birefringence": 0.217, "reflectance_below_the_gap": 0.128, "electronic_polarisability_Å3_per_formula_unit": 14.0, "static_permittivity_tensor": null, "electronic_permittivity_tensor": [[4.19, 0, -0.24], [0, 4.28, 0], [-0.24, 0, 4.97]], "born_charges_e": [{"site": "Ba", "mean": 2.71, "tensor": [[2.74, 0, 0.19], [0, 2.94, 0], [0.2, 0, 2.45]]}, {"site": "Ti", "mean": 6.52, "tensor": [[5.67, 0.34, -1.47], [0.66, 5.35, 0.03], [-0.76, 0.93, 8.55]]}, {"site": "Ge", "mean": 3.77, "tensor": [[3.52, 0, 0.72], [0, 4.21, 0], [-0.13, 0, 3.58]]}, {"site": "O1", "mean": -3.39, "tensor": [[-2.03, 0, 2.15], [0, -1.81, 0], [2.01, 0, -6.31]]}, {"site": "O2", "mean": -2.4, "tensor": [[-1.95, 0.21, 0.12], [0.17, -3.06, -0.75], [0.17, -0.77, -2.2]]}, {"site": "O3", "mean": -2.41, "tensor": [[-2.99, -0.82, -0.91], [-0.84, -2.29, -0.38], [-0.83, -0.44, -1.94]]}], "infrared_active_frequencies_cm-1": [-167, 82, 134, 143, 151, 195, 201, 226, 248, 265, 286, 322, 331, 341, 377, 394, 401, 440, 450, 543, 634, 658, 678, 761], "permittivity_that_each_adds": null, "other_optical_frequencies_cm-1": [47, 100, 121, 141, 204, 216, 247, 254, 272, 321, 335, 365, 415, 416, 453, 482, 626, 665, 680, 785, 841], "highest_polar_longitudinal_frequency_cm-1": 806}, "ground_state": {"method": "r²SCAN", "program": "dft", "energy_above_hull_meV_per_atom": 33, "magnetic_order": "none"}, "notes_on_the_results": {"notes": ["The static permittivity is too unsure to count as a result. A vibration at Γ is imaginary, at 167i cm⁻¹, so in r²SCAN the crystal would distort, unless zero-point motion or heat holds it. The ions' response holds only at a minimum. Moving the atoms along the vibration at 167i cm⁻¹ would lower the space group to Cc. From the electrons and the real vibrations alone, the static permittivity would be 20.9 along b, and from 20.3 to 40.3 in the plane of a and c, with a mean of 27.1. That leaves out a polar vibration that came out imaginary or at zero, so a real crystal's value may be far higher for a field along that vibration's dipole.", "The lowest optical vibration's kinetic energy is 73% Ti and 24% O, and the highest one's 95% O.", "By site, the lowest vibration's kinetic energy is 73% Ti and 17% O1.", "The structure's symmetry forbids piezoelectricity."], "on_the_method": {"known_error": "In our tests against measurements, in r²SCAN, electronic permittivities under 5, in transition metals' compounds, were typically 10% off (4 crystals)."}}, "run_times": {"this_property": ["r²SCAN DFPT Γ-point phonons, permittivity and Born charges with their ground state (16 atoms, 45 k-points, further k-points of its own for the field's response): 38 s on 16 vCPUs (Intel Xeon)."]}}